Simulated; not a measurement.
{"formula": "TlUWO6", "space_group": "Imma", "property": "magnetic ground state among collinear orders", "method": {"name": "r²SCAN+U (U = 1 eV on uranium and 3 eV on W)", "program": "dft", "known_error": "On oxides and halides of Ce and uranium we have tested it on only two measured magnets, which are too few to give its error."}, "notes": ["The moments are spins alone, and a site's is that within a sphere whose radius is about 0.4 of its atom's shortest bond.", "The values with spin–orbit coupling rest on a further run, with no atom moved and the spins started along c. All the others leave it out. A small change in an actinide's spin doesn't show that the coupling matters little.", "The moments on uranium are the spins alone, without the orbital moment, which opposes the spin and is usually as large or larger. The real moments on uranium, and their order, may be quite different, or they may vanish.", "In our tests on UO₂, CeO₂ and CeF₃, the gap in r²SCAN+U was about 1 to 3 eV too narrow (against the measured gaps in Chen and Kaltsoyannis, J. Phys. Chem. C 126, 11426, 2022; Lukens et al., Chemical Science, 2023; and Itoh et al., Journal of Luminescence, 2009).", "With spin–orbit coupling a gap in r²SCAN+U is usually too narrow, so it needn't be nearer the real one than the gap without."], "caution": "Some of these results are doubtful; see the notes after them.", "values": {"magnetic_order": "antiferromagnetic", "kind_of_order_is_decided_in_this_method": true, "net_moment_μB_per_formula_unit": 0.0, "site_moments_μB": {"U": [0.91, -0.91]}, "with_spin_orbit": {"sizes_of_spin_moments_μB": {"U": 0.84}}, "without_it_on_the_same_k_points": {"sizes_of_spin_moments_μB": {"U": 0.91}}, "list_of_orders": [{"order": "the ground state's order (spins opposed in all of the U–U pairs at 3.88 Å, none at 6.59 Å and none at 7.37 Å)", "energy_meV_per_magnetic_atom": -3.0}, {"order": "spins opposed in all of the U–U pairs at 3.88 Å, half at 6.59 Å and all at 7.37 Å", "energy_meV_per_magnetic_atom": -2.8}, {"order": "spins opposed in all of the U–U pairs at 3.88 Å, all at 6.59 Å and none at 7.37 Å", "energy_meV_per_magnetic_atom": -2.5}, {"order": "spins opposed in half of the U–U pairs at 3.88 Å, half at 6.59 Å and all at 7.37 Å", "energy_meV_per_magnetic_atom": -1.6}, {"order": "parallel spins", "energy_meV_per_magnetic_atom": 0}]}, "structure": {"cell": {"a": 7.372, "b": 7.77, "c": 10.918}, "sites": [["Tl", "4e", 0, 0.25, 0.6718], ["U", "4a", 0, 0, 0], ["W", "4c", 0.25, 0.25, 0.25], ["O", "4e", 0, 0.25, 0.2965], ["O", "4e", 0, 0.25, 0.9171], ["O", "16j", 0.2009, 0.0745, 0.1323]], "relaxed_in": "r²SCAN+U (U = 1 eV on uranium and 3 eV on W)", "starting_structure": "a calculated one from the Alexandria database"}, "ground_state": {"method": "r²SCAN+U", "program": "dft", "energy_above_hull_meV_per_atom": 48}, "notes_on_the_results": {"notes": ["By their coarse meshes of k-points, the list's energies can be several meV off.", "Spins are opposed in all of the U–U pairs at 3.89 Å. The spins form alternating (010) layers, 3.9 Å apart.", "This is the lowest state found from nine collinear starts. The list's distances and energies, per U, are from rougher runs with fewer k-points, on the structure relaxed from parallel spins. With the two compared states relaxed and with the full k-points, this state lies 3.1 meV per U below parallel spins. The list leaves out further states, from −1.5 up.", "The electrons with a U may settle in several states, and this is the lowest that a search found in this cell.", "The ground state's band edges weren't searched for again with spin–orbit coupling, so its gap with that may be too wide."]}}